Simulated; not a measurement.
{"series": "Exchange of hydroxide, oxide or water for H₂O₂, to give B(III) with n × peroxide, at a net charge of −1", "what_changes": "the number of ligands, n", "about": "These values are gathered from the members' own records, and the series may have further members that aren't given here. A pair of members is compared in the methods that have both. The methods disagree on it if two put it in opposite orders, each by more than any stated margin, and it's otherwise too close to tell if one is within that margin. Signs are counted likewise. A percentage is null where the mean size is within the margin. Agreement between methods doesn't show that they're right.", "quantities": [{"quantity": "log₁₀ K of exchange, with 12 outer waters", "methods_and_checks": ["Single points in def2-TZVPD and SMD water, with any CCSD(T) in a local approximation (DLPNO) and near its basis limit, on B3LYP-D4's structures and vibrations of the lowest forms that a learned potential proposed, at 25 °C. Any CCSD(T) has ωB97M-V's outer waters. All methods share their arrangements, which scatter by about 6 kJ/mol a solute, so small differences between members may be chance. We found too few measured constants of this sort to check it. As a rough guide, this is the check of our binding constants. Against 553 binding constants that were measured, or follow from measured constants, ωB97M-V's values with 12 outer waters were 2.5 powers of ten off on average (50% of their mean size), with a mean error of +1.8."], "members": [{"member": "n = 1", "note": "[B(OH)₄]⁻ + H₂O₂ ⇌ [B(HO₂)(OH)₃]⁻ + H₂O.", "ωB97M-V": 0.5, "PBE0-D3(BJ)": 0.4, "r²SCAN-D4": 0.2, "CCSD(T)": 0.8}, {"member": "n = 2", "note": "[B(HO₂)(OH)₃]⁻ + H₂O₂ ⇌ [B(HO₂)₂(OH)₂]⁻ + H₂O.", "ωB97M-V": 3.4, "PBE0-D3(BJ)": 3.1, "r²SCAN-D4": 3.4, "CCSD(T)": 3.8}], "agreement": {"margin": 0.5, "all methods": {"on_each_member's_sign": {"agree": 1, "disagree": 0, "too_close_to_tell": 1}, "on_each_pair's_order": {"agree": 1, "disagree": 0}}, "PBE0-D3(BJ) against ωB97M-V": {"on_each_member's_sign": {"agree": 1, "disagree": 0, "too_close_to_tell": 1}, "on_each_pair's_order": {"agree": 1, "disagree": 0}, "mean_difference": -0.2, "mean_absolute_difference_as_percent_of_the_mean_size": 10.3, "mean_absolute_difference_in_changes_between_members_as_percent_of_their_mean_size": 6.9}, "r²SCAN-D4 against ωB97M-V": {"on_each_member's_sign": {"agree": 1, "disagree": 0, "too_close_to_tell": 1}, "on_each_pair's_order": {"agree": 1, "disagree": 0}, "mean_difference": -0.15, "mean_absolute_difference_as_percent_of_the_mean_size": 7.7, "mean_absolute_difference_in_changes_between_members_as_percent_of_their_mean_size": 10.3}, "CCSD(T) against ωB97M-V": {"on_each_member's_sign": {"agree": 1, "disagree": 0, "too_close_to_tell": 1}, "on_each_pair's_order": {"agree": 1, "disagree": 0}, "mean_difference": 0.35, "mean_absolute_difference_as_percent_of_the_mean_size": 17.9, "mean_absolute_difference_in_changes_between_members_as_percent_of_their_mean_size": 3.4}}}, {"quantity": "log₁₀ K of exchange, with no outer waters", "methods_and_checks": ["Single points in def2-TZVPD and SMD water, with any CCSD(T) in a local approximation (DLPNO) and near its basis limit, on B3LYP-D4's structures and vibrations of the lowest forms that a learned potential proposed, at 25 °C. Each species' form was chosen by ωB97M-V, allowing for outer waters, and so needn't be its lowest without them, or in another method. We found too few measured constants of this sort to check it. As a rough guide, this is the check of our binding constants. Against 553 binding constants that were measured, or follow from measured constants, ωB97M-V's values with no outer waters were 9.3 powers of ten off on average (185% of their mean size), with a mean error of +9.3."], "members": [{"member": "n = 1", "note": "[B(OH)₄]⁻ + H₂O₂ ⇌ [B(HO₂)(OH)₃]⁻ + H₂O.", "ωB97M-V": 3.1, "PBE0-D3(BJ)": 2.9, "r²SCAN-D4": 3.8, "LC-ωPBE-D3(BJ)": 2.7, "CCSD(T)": 3.4}, {"member": "n = 2", "note": "[B(HO₂)(OH)₃]⁻ + H₂O₂ ⇌ [B(HO₂)₂(OH)₂]⁻ + H₂O.", "ωB97M-V": 0.9, "PBE0-D3(BJ)": 0.8, "r²SCAN-D4": 1.6, "LC-ωPBE-D3(BJ)": 0.5, "CCSD(T)": 1.2}], "agreement": {"margin": 0.5, "all methods": {"on_each_member's_sign": {"agree": 1, "disagree": 0, "too_close_to_tell": 1}, "on_each_pair's_order": {"agree": 1, "disagree": 0}}, "PBE0-D3(BJ) against ωB97M-V": {"on_each_member's_sign": {"agree": 2, "disagree": 0}, "on_each_pair's_order": {"agree": 1, "disagree": 0}, "mean_difference": -0.15, "mean_absolute_difference_as_percent_of_the_mean_size": 7.5, "mean_absolute_difference_in_changes_between_members_as_percent_of_their_mean_size": 4.5}, "r²SCAN-D4 against ωB97M-V": {"on_each_member's_sign": {"agree": 2, "disagree": 0}, "on_each_pair's_order": {"agree": 1, "disagree": 0}, "mean_difference": 0.7, "mean_absolute_difference_as_percent_of_the_mean_size": 35.0, "mean_absolute_difference_in_changes_between_members_as_percent_of_their_mean_size": 0.0}, "LC-ωPBE-D3(BJ) against ωB97M-V": {"on_each_member's_sign": {"agree": 1, "disagree": 0, "too_close_to_tell": 1}, "on_each_pair's_order": {"agree": 1, "disagree": 0}, "mean_difference": -0.4, "mean_absolute_difference_as_percent_of_the_mean_size": 20.0, "mean_absolute_difference_in_changes_between_members_as_percent_of_their_mean_size": 0.0}, "CCSD(T) against ωB97M-V": {"on_each_member's_sign": {"agree": 2, "disagree": 0}, "on_each_pair's_order": {"agree": 1, "disagree": 0}, "mean_difference": 0.3, "mean_absolute_difference_as_percent_of_the_mean_size": 15.0, "mean_absolute_difference_in_changes_between_members_as_percent_of_their_mean_size": 0.0}}}, {"quantity": "the product's shortest bond from the centre to that ligand, in Å", "methods_and_checks": ["B3LYP-D4 in C-PCM water, with no outer waters. Each species' form was chosen by ωB97M-V, allowing for outer waters, and so needn't be its lowest without them, or in another method."], "members": [{"member": "n = 1", "note": "In [B(HO₂)(OH)₃]⁻.", "B3LYP-D4": 1.526}, {"member": "n = 2", "note": "In [B(HO₂)₂(OH)₂]⁻.", "B3LYP-D4": 1.494}]}]}